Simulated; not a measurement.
{"formula": "V3O4F2", "space_group": "P-1", "property": "electric field gradients and quadrupole couplings", "method": {"name": "r²SCAN+U (U = 1 eV on V)", "program": "dft", "known_error": "In our tests on 74 crystals, none a known magnet or with a U, 83 quadrupole couplings lay typically 10% from the measured ones, but small ones can be far off, and in four salts with nearly degenerate d orbitals Fe's Mössbauer splittings were mostly 1.6 to 3 times too large."}, "notes": ["The gradients are for atoms at rest. Vzz is the tensor's principal value of largest size. A coupling is the size of eQVzz/h, for the isotope's tabulated quadrupole moment Q (Stone, IAEA, INDC(NDS)-0833, 2021). A site's number counts its element's sites in the structure's order.", "The gradients are those of the magnetic state, whose order, uneven filling of the orbitals or slight distortion can give a site a gradient or an asymmetry that the structure's symmetry forbids. Where it makes a site's atoms differ, the largest is given. An NQR line leaves out the hyperfine field of that order, which would split it.", "The remaining notes are on the crystal's structure and ground state.", "In our tests on oxides, the gap in r²SCAN with a U missed measured ones by 0.5 eV on average, and was about as often too wide as too narrow.", "r²SCAN+U can choose the wrong magnetic order, or give one to a crystal that really has none."], "caution": "Some of these results are doubtful; see the notes after them.", "structure": {"cell": {"a": 5.508, "b": 5.517, "c": 6.975, "alpha": 73.51, "beta": 73.53, "gamma": 75.98}, "sites": [["V", "1a", 0, 0, 0], ["V", "1b", 0, 0, 0.5], ["V", "2i", 0.3295, 0.3288, 0.1703], ["V", "2i", 0.3799, 0.2887, 0.6653], ["O", "2i", 0.1055, 0.104, 0.6996], ["O", "2i", 0.2353, 0.2347, 0.9632], ["O", "2i", 0.3624, 0.9707, 0.3324], ["O", "2i", 0.4313, 0.4378, 0.3716], ["F", "2i", 0.0364, 0.6346, 0.6695], ["F", "2i", 0.3039, 0.6966, 0.0002]], "relaxed_in": "r²SCAN+U (U = 1 eV on V)", "starting_structure": "a calculated one from the Materials Project"}, "values": {"sites": {"V1": {"Vzz_1e21_V_per_m2": 3.41, "asymmetry": 0.62, "Vzz_axis": "at 49° to its shortest bond (to O)", "isotope": "51V", "quadrupole_coupling_size_MHz": 4.29, "highest_NQR_line_MHz": 0.881}, "V2": {"Vzz_1e21_V_per_m2": 7.2, "asymmetry": 0.05, "Vzz_axis": "at 90° to its shortest bond (to O)", "isotope": "51V", "quadrupole_coupling_size_MHz": 9.05, "highest_NQR_line_MHz": 1.94}, "V3": {"Vzz_1e21_V_per_m2": 8.65, "asymmetry": 0.19, "Vzz_axis": "at 89° to its shortest bond (to O)", "isotope": "51V", "quadrupole_coupling_size_MHz": 10.9, "highest_NQR_line_MHz": 2.32}, "V4": {"Vzz_1e21_V_per_m2": 12.8, "asymmetry": 0.1, "Vzz_axis": "towards a neighbouring O", "isotope": "51V", "quadrupole_coupling_size_MHz": 16.1, "highest_NQR_line_MHz": 3.45}, "O1": {"Vzz_1e21_V_per_m2": 2.22, "asymmetry": 0.55, "isotope": "17O", "quadrupole_coupling_size_MHz": 1.37, "highest_NQR_line_MHz": 0.391}, "O2": {"Vzz_1e21_V_per_m2": 2.18, "asymmetry": 0.59, "isotope": "17O", "quadrupole_coupling_size_MHz": 1.35, "highest_NQR_line_MHz": 0.382}, "O3": {"Vzz_1e21_V_per_m2": 2.77, "asymmetry": 0.99, "isotope": "17O", "quadrupole_coupling_size_MHz": 1.72, "highest_NQR_line_MHz": 0.455}, "O4": {"Vzz_1e21_V_per_m2": -1.48, "asymmetry": 0.65, "isotope": "17O", "quadrupole_coupling_size_MHz": 0.916, "highest_NQR_line_MHz": 0.257}, "F1": {"Vzz_1e21_V_per_m2": -8.45, "asymmetry": 0.39}, "F2": {"Vzz_1e21_V_per_m2": -8.74, "asymmetry": 0.52}}}, "ground_state": {"method": "r²SCAN+U", "program": "dft", "energy_above_hull_meV_per_atom": 26, "magnetic_order": "ferromagnetic"}, "notes_on_the_results": {"notes": ["By Löwdin's projections, V2's d orbitals hold 3.23 electrons, and dxy + dx²−y² − (dxz + dyz)/2 − dz² is +0.22, with z along the axis of Vzz; V3's d orbitals hold 3.22 electrons, and dxy + dx²−y² − (dxz + dyz)/2 − dz² is +0.27, with z along the axis of Vzz; V4's d orbitals hold 3.16 electrons, and dxy + dx²−y² − (dxz + dyz)/2 − dz² is +0.57, with z along the axis of Vzz. These counts move charge from anions to cations, so they compare only between sites with like neighbours, and to about 0.03 electron. A positive imbalance makes Vzz more positive, but uneven p orbitals, which aren't counted, often outweigh it.", "Where the asymmetry is near 1, Vzz's sign and axis say little.", "The remaining notes are on the crystal's structure and ground state.", "Another structure of this formula, one from the Materials Project in space group Pmn2_1, lies 25 meV per atom below the crystal.", "The electrons with a U may settle in several states, and this is the lowest that a search found in this cell."]}, "run_times": {"this_property": ["r²SCAN+U single point with electric field gradients (18 atoms, 288 k-points, spin-polarised): 2.3 min on 16 vCPUs (Intel Xeon).", "r²SCAN+U single point (18 atoms, 288 k-points, spin-polarised): 1.8 min on 16 vCPUs (Intel Xeon).", "Together these used 66 vCPU-minutes."]}}